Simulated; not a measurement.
{"formula": "Na4FeAl3O8", "space_group": "P1", "property": "refractive index and optical absorption", "method": {"name": "r²SCAN+U by independent particles, moved to HSE06's gap, without excitons, local fields, phonons or spin–orbit coupling", "program": "dft", "known_error": "We have no test on magnets, and in our tests on 54 other crystals with direct gaps over 1.2 eV, it missed the refractive index measured below the gap by 3% on average."}, "notes": ["In a magnet one shift for all transitions is crude, and those within an ion's own shell, which colour many such crystals, are missing.", "The onsets share the error of HSE06's gap. In our tests on 44 magnetic insulators of 3d metals, HSE06 missed the measured gap, mostly an edge of absorption, by 0.7 eV on average, and was usually too wide.", "The remaining notes are on the crystal's structure and ground state.", "In our tests on oxides, the gap in r²SCAN with a U missed measured ones by 0.5 eV on average, and was about as often too wide as too narrow.", "r²SCAN+U can choose the wrong magnetic order, or give one to a crystal that really has none."], "caution": "The crystal's structure or ground state is in some doubt; see the notes after the results.", "values": {"refractive_index_at_long_wavelengths": 1.62, "electronic_permittivity": 2.61, "refractive_index_at_589_nm": 1.64, "birefringence_at_long_wavelengths": 0.008, "birefringence_at_589_nm": 0.008, "abbe_number": 38, "onset_of_direct_absorption_at_1_per_μm_eV": 5.19, "onset_above_band_gap_eV": 0.32, "onset_of_direct_absorption_at_10_per_μm_eV": 5.29, "direct_absorption_at_589_nm_per_μm": 0, "efficiency_of_an_ideal_solar_cell_0.5_μm_thick_by_direct_absorption_percent": 0.0}, "structure": {"cell": {"a": 5.24, "b": 5.463, "c": 7.051, "alpha": 90.03, "beta": 89.93, "gamma": 89.9}, "sites": [["Na", "1a", 0, 0, 0], ["Na", "1a", 0.0024, 0.4913, 0.2608], ["Na", "1a", 0.4939, 0.8528, 0.7612], ["Na", "1a", 0.4982, 0.3593, 0.512], ["Fe", "1a", 0.4816, 0.864, 0.257], ["Al", "1a", 0.4845, 0.3646, 1.0049], ["Al", "1a", 0.9796, 0.9923, 0.5136], ["Al", "1a", 0.9846, 0.4918, 0.7572], ["O", "1a", 0.0554, 0.3024, 0.5598], ["O", "1a", 0.0585, 0.8014, 0.7073], ["O", "1a", 0.1285, 0.8968, 0.3017], ["O", "1a", 0.1555, 0.3978, 0.9593], ["O", "1a", 0.5575, 0.0519, 0.0404], ["O", "1a", 0.5562, 0.5297, 0.2143], ["O", "1a", 0.6474, 0.9696, 0.4767], ["O", "1a", 0.6558, 0.4687, 0.8066]], "relaxed_in": "r²SCAN+U (U = 2.5 eV on Fe)", "starting_structure": "a calculated one from the Materials Project"}, "ground_state": {"method": "r²SCAN+U", "program": "dft", "energy_above_hull_meV_per_atom": 15, "magnetic_order": "ferromagnetic", "kind_of_order_is_decided_in_this_method": false}, "notes_on_the_results": {"notes": ["Every transition is moved up by 1.06 eV, which makes the least direct gap 5.14 eV, as in HSE06. The band gap in HSE06 is 4.87 eV, and without a phonon or the flip of a spin nothing is absorbed between the two.", "The transition across r²SCAN+U's least direct gap, at Γ, is weak: its Kane energy 2|p|²/m is 0.72 eV, as a mean over polarisations. The first transition at that point whose mean Kane energy is 1 eV or more lies 0.06 eV higher.", "The polarisations' onsets lie close together: their spread, from where one reaches 1 per μm to where all do, is 0.05 eV.", "Up to 12 eV, the mean ε₂, smoothed by 0.1 eV, has peaks of 1.6 at 6.6 eV, 1.8 at 8.8 eV and 2.1 at 11.0 eV.", "The remaining notes are on the crystal's structure and ground state.", "The magnetic order is undecided, since the lowest states are too close to rank with confidence."]}, "run_times": {"this_property": ["HSE06 single point with band energies (16 atoms, 36 k-points, bands at 8 k-points, spin-polarised): 62 s on 16 vCPUs (Intel Xeon).", "r²SCAN+U single point with independent-particle optics (16 atoms, 200 k-points, 100-point k-mesh for the optics, 108 bands, k·p interpolation between the k-points, spin-polarised): 2.6 min on 16 vCPUs (Intel Xeon).", "r²SCAN+U single point with independent-particle optics (16 atoms, 200 k-points, 1 k-point for the optics, 32 empty bands, spin-polarised): 94 s on 16 vCPUs (Intel Xeon).", "Together these used 83 vCPU-minutes."]}}